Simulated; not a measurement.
{"formula": "NaFeV2O7", "space_group": "C2", "property": "altermagnetism and spin splitting", "method": {"name": "r²SCAN+U (U = 2.5 eV on Fe and 1 eV on V)", "program": "dft", "known_error": "Its classing of a given order agreed with a second analysis for all 137 antiferromagnets in our tests, so it is as sure as the calculated order and structure."}, "notes": ["These values belong to the calculated collinear order, which may well not be the real one, and another order would have others.", "The remaining notes are on the crystal's structure and ground state.", "In our tests on oxides, the gap in r²SCAN with a U missed measured ones by 0.5 eV on average, and was about as often too wide as too narrow.", "r²SCAN+U can choose the wrong magnetic order, or give one to a crystal that really has none."], "structure": {"cell": {"a": 7.147, "b": 8.405, "c": 4.789, "beta": 102.88}, "sites": [["Na", "2a", 0, 0, 0], ["Fe", "2a", 0, 0.3876, 0], ["V", "4c", 0.2102, 0.7293, 0.4153], ["O", "2b", 0, 0.8137, 0.5], ["O", "4c", 0.121, 0.212, 0.2771], ["O", "4c", 0.1547, 0.5524, 0.2515], ["O", "4c", 0.2214, 0.3603, 0.8119]], "relaxed_in": "r²SCAN+U (U = 2.5 eV on Fe and 1 eV on V)", "starting_structure": "a calculated one from the Open Quantum Materials Database"}, "values": {"is_altermagnet": false, "largest_spin_moment_within_a_sphere_μB": 4.02}, "ground_state": {"method": "r²SCAN+U", "program": "dft", "energy_above_hull_meV_per_atom": 1, "magnetic_order": "antiferromagnetic"}, "notes_on_the_results": {"notes": ["In the calculated order, spins are opposed in all of the Fe–Fe pairs at 4.79 Å and in all at 5.52 Å. The real crystal's pattern can be another.", "It isn't an altermagnet, since a translation takes one spin's atoms to the other's, which makes the two spins' bands the same at every k-point. None of the orders that were searched is one."]}}